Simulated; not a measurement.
{"formula": "SrYS2", "space_group": "P4/mmm", "property": "plasma frequency and Fermi velocity", "method": {"name": "r²SCAN", "program": "The DFT code and BoltzTraP2 26.3.1", "known_error": "In our tests on 28 metals, its plasma frequencies missed the measured ones by 13% in the median and were mostly too high, most of all in the magnets Fe and FeSn, at 1.7 and 2.6 times the measured."}, "notes": ["BoltzTraP2 interpolated the bands from 205 irreducible k-points. The sums over the Fermi surface are at 300 K, without spin–orbit coupling. The plasma frequency is Drude's, unscreened. All electrons are taken to have one mean free path λ, which isn't calculated. Correlations that make electrons heavier are left out."], "structure": {"cell": {"a": 4.067, "c": 5.751}, "sites": [["Sr", "1a", 0, 0, 0], ["Y", "1d", 0.5, 0.5, 0.5], ["S", "1b", 0, 0, 0.5], ["S", "1c", 0.5, 0.5, 0]], "relaxed_in": "r²SCAN", "starting_structure": "a calculated one from the Open Quantum Materials Database"}, "values": {"plasma_frequency_eV": 4.57, "rms_fermi_velocity_1e5_m_per_s": 8.09, "resistivity_times_mean_free_path_1e-16_ohm_m2": 19.4, "lowest_plasma_frequency_eV": 4.45, "highest_plasma_frequency_eV": 4.63, "resistivity_times_mean_free_path_along_best_axis_1e-16_ohm_m2": 18.9, "resistivity_times_mean_free_path_along_worst_axis_1e-16_ohm_m2": 20.4}, "ground_state": {"method": "r²SCAN", "program": "dft", "energy_above_hull_meV_per_atom": 92, "magnetic_order": "none"}, "notes_on_the_results": {"notes": ["The plasma frequency is 4.63 eV in the ab plane and 4.45 along c, with a root mean square of 4.57. On their own k-mesh, these sums have 0.29 states per eV and atom at the Fermi level.", "The resistivity times λ is 18.9 × 10⁻¹⁶ Ω m² in the ab plane and 20.4 along c, with a harmonic mean of 19.4."]}, "run_times": {"this_property": ["r²SCAN single point with band energies, 3 runs (4 atoms, 490 k-points): from 10 s (bands at 90 k-points) to 17 s (bands at 320 k-points) on 4 vCPUs (Intel Xeon), summing to 39 s.", "BoltzTraP2, band interpolation and Boltzmann transport, 2 runs (4 atoms, 2 bands): 6 s (90 irreducible k-points) and 7 s (205 irreducible k-points) on 4 vCPUs (AMD EPYC).", "Together these used 3.5 vCPU-minutes."]}}